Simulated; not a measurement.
{"formula": "Sc4CN", "space_group": "P2/m", "property": "surface energy and work function", "of": {"face": "(2 0 -1)", "terminations": ["Sc, with Sc at 1.20 Å, N at 1.50 Å and Sc at 2.46 Å beneath it as cut", "Sc, with Sc at 1.26 Å, C at 1.53 Å and Sc at 2.46 Å beneath it as cut"]}, "method": {"name": "r²SCAN on a slab", "program": "dft", "known_error": "In our r²SCAN tests on four faces of Fe and Ni, work functions were 0.25 to 1.0 eV too low, and Fe's mean surface energy matched measurement; other magnets' are untested."}, "notes": ["The slab was started in the crystal's magnetic order, and no other was tried at the face.", "The surface stress is rough: in our test on one face of a metal, it went from 0.8 to 1.9 N/m with the mesh and the thickness.", "The cut isn't flat, but goes round some atoms.", "The cut breaks 48.4 Sc–Sc (3.10 to 3.56 Å), 2.4 Sc–C (2.26 Å) and 2.4 Sc–N (2.25 Å) bonds per nm², for the two new faces together.", "The slab's two sides differ, so its energy and stress are their means, and any pair of numbers is in the order of the terminations.", "The slab is bare and stoichiometric. A learned potential (PET-OMat) chose its cut and starting positions, from which r²SCAN relaxed it, with its middle held. A reconstruction may have been missed, and no other thickness was tried."], "caution": "The crystal's structure or ground state is in some doubt; see the notes after the results.", "structure": {"cell": {"a": 5.471, "b": 3.281, "c": 5.672, "beta": 90.06}, "sites": [["Sc", "2m", 0.2231, 0, 0.3356], ["Sc", "2n", 0.2266, 0.5, 0.8309], ["C", "1a", 0, 0, 0], ["N", "1f", 0, 0.5, 0.5]], "relaxed_in": "r²SCAN", "starting_structure": "a calculated one from the Alexandria database", "slab": {"atoms": 30, "thickness_A": 12.3, "surface_cell": {"a": 3.28, "b": 12.59, "gamma": 90.0}}}, "values": {"mean_surface_energy_J_per_m2": 1.8, "work_function_eV": [3.7, 3.62], "mean_tensile_surface_stress_averaged_over_directions_N_per_m": 0.8, "outer_atoms_move_out_from_slab_middle_A": [{"Sc": -0.16}, {"Sc": -0.13}]}, "ground_state": {"method": "r²SCAN", "program": "dft", "energy_above_hull_meV_per_atom": 31, "magnetic_order": "antiferromagnetic"}, "notes_on_the_results": {"notes": ["The remaining notes are on the crystal's structure and ground state.", "Only some starts reach its moments, and DFT often gives such a metal moments that the real one lacks, so this one's may not be real."]}, "run_times": {"this_property": ["The learned potential PET-OMat, first guess at the structure, which DFT may not use (6 atoms): 10 s on 4 vCPUs (AMD EPYC).", "The learned potential PET-OMat, screening and relaxations of candidate slabs, 3 runs (at most 96 atoms): from 42 s (1 face) to 75 s (13 faces) on 16 vCPUs, summing to 2.9 min.", "r²SCAN relaxation in a fixed cell (12 atoms, 77 k-points, spin-polarised, cell with vacuum, 4 steps): 81 s on 4 vCPUs (Intel Xeon 6975P-C).", "r²SCAN single point, 2 runs (spin-polarised): 1.9 min (6 atoms, 2,295 k-points) and 4.0 min (12 atoms, 170 k-points, cell with vacuum) on 4 vCPUs.", "r²SCAN single point (6 atoms, 2,040 k-points, spin-polarised): 61 s on 16 vCPUs (AMD EPYC).", "r²SCAN single point (6 atoms, 2,023 k-points, spin-polarised): 5 s on one H100 GPU.", "r²SCAN relaxation in a fixed cell, 2 runs (spin-polarised, cell with vacuum): 1.9 min (18 atoms, 55 k-points, 5 steps) and 2.7 min (30 atoms, 33 k-points, 6 steps) on 16 vCPUs.", "r²SCAN single point, 2 runs (spin-polarised, cell with vacuum): 76 s (18 atoms, 119 k-points) and 5.0 min (30 atoms, 85 k-points) on 16 vCPUs (AMD EPYC).", "Together these used 4.4 vCPU-hours and 5 s of an H100.", "These runs were for 3 cuts of its faces together."]}}